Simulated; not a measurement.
{"formula": "Sr2YBiO6", "space_group": "P2_1/c", "property": "spin–orbit splittings at the band edges", "method": {"name": "r²SCAN with spin–orbit coupling", "program": "dft", "known_error": "In our tests on 11 semiconductors with no atom heavier than tellurium, r²SCAN's split-off energies were typically 5% under the measured ones (in Carrier and Wei, arXiv:cond-mat/0403409), while its gaps are usually too narrow, and its spin splittings have had only one test against measurement (Sakano et al., arXiv:1205.3005)."}, "notes": ["The bands, and so the gap, were made self-consistent with spin–orbit coupling, with no atom moved.", "The crystal has an inversion, which with time reversal keeps every level twofold, so no band's spins are split.", "Coordinates of k are in the reciprocal axes of the conventional cell.", "The remaining notes are on the crystal's structure and ground state.", "The gap in r²SCAN is typically 20 to 30% too narrow, by our tests."], "caution": "The crystal's structure or ground state is in some doubt; see the notes after the results.", "structure": {"cell": {"a": 5.891, "b": 6.006, "c": 10.24, "beta": 124.98}, "sites": [["Sr", "4e", 0.2609, 0.0429, 0.75], ["Y", "2a", 0, 0, 0], ["Bi", "2d", 0.5, 0, 0.5], ["O", "4e", 0.1676, 0.0312, 0.2585], ["O", "4e", 0.2616, 0.7001, 0.047], ["O", "4e", 0.353, 0.2151, 0.0497]], "relaxed_in": "r²SCAN", "starting_structure": "a calculated one from the Alexandria database"}, "values": {"r²SCAN_gap_without_the_coupling_eV": 2.8, "r²SCAN_gap_with_the_coupling_eV": 2.83, "valence_top_at": "zone-boundary point k = (0.5, 0, 0)", "conduction_bottom_at": "Γ", "valence_spin_splitting_meV": 0, "valence_spin_splitting_coefficient_α_eV_Å": 0, "conduction_spin_splitting_meV": 0, "conduction_spin_splitting_coefficient_α_eV_Å": 0}, "ground_state": {"method": "r²SCAN", "program": "dft", "energy_above_hull_meV_per_atom": 0, "magnetic_order": "none"}, "notes_on_the_results": {"notes": ["Without the coupling, neither edge is a threefold level that lies clear of the other bands, so no split-off energy is given.", "The remaining notes are on the crystal's structure and ground state.", "Learned potentials relaxed some other structures of this formula and put them higher, and DFT didn't calculate them, so one may still be lower."]}, "run_times": {"this_property": ["r²SCAN+SOC single point with band energies (20 atoms, 36 k-points, with a search for the band edges over many further k-points): 20 s on 16 vCPUs (AMD EPYC)."]}}